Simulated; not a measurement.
{"material": "amorphous Ta₀.₆Ge₀.₄O₂.₃ on GaN", "family": "amorphous insulators on GaN and silicon carbide", "design": {"channel": "GaN", "host": "Ta", "guest": "Ge", "share": 0.4, "nitrogen": 0}, "what": "one cell of amorphous Ta₀.₆Ge₀.₄O₂.₃", "formula": "Ta18Ge12O69", "method": "Quenched from the melt with the learned potential PET-MAD, which also gave the vibrations, and relaxed with its cell in r²SCAN (our DFT code). The gap with vibrations is from one snapshot, so its difference from the gap at rest is noisy. A gap is at Γ. It passes over one filled level for every 20 anions, and up to as many empty ones that are spread over fewer than ten atoms. The optical permittivity is from r²SCAN in VASP.", "check_against_measurements": {"summary": "Barriers for holes were compared with 18 photoemission values from three groups, mostly of simple oxides on GaN. A change of insulator within one group's values was 0.63 eV off, against 1.03 eV for predicting no change, but among the metal oxides alone it was hardly better than predicting no change. Barriers for electrons failed the same check (1.6 eV off, no better than no change), and oxynitrides, the interface's own dipole and the other properties are unchecked.", "properties": {"barrier for holes": {"bar": "missed, with an error in a change of 0.63 eV, where 0.5 was allowed and predicting no change gives 1.03", "least_change_taken_as_resolved": "0.65 eV"}}, "failed": {"barrier for electrons": "an error in a change of 1.63 eV, against a bar of 0.50 and 1.60 for predicting no change"}}, "known_limit": "Against 12 measured cases on GaN and SiC, ten of this method's conduction edges were within about 0.8 eV, as often high as low. MgO's was about 3 eV too low, and that of an oxide of Al and Ti 1.5 eV too high. So a change in the barrier for electrons between insulators was no better than predicting none.", "caveats": ["By our own rule, a cell is partly crystallised if its cations' strongest Bragg peak is over half a perfect crystal's. Glassy ones have 0.15 to 0.4 of it, and some lie between.", "The hybrid's gaps of these glasses can miss those of real films by about 2 eV either way. Silica's is 9.9 eV against a measured 8.9 (Afanas'ev and Stesmans, 2000), and MgO's barriers on GaN are 2.3 eV for holes and 0.1 for electrons, against a measured 1.2 and 2.8 (Supardan and colleagues, 2019)."], "quench_ps": 13.8, "partly_crystallised": false, "density_g_cm3": 5.228, "optical_permittivity_zz": 3.199, "gap_ev": {"r2scan": 4.08, "hse06": 5.194, "dielectric_dependent_pbe0": 6.575, "dielectric_dependent_pbe0_with_vibrations": 6.577}, "cations": {"Ge": {"anions_around": 4.0, "median_bond_angstrom": 1.747}, "Ta": {"anions_around": 5.222, "median_bond_angstrom": 1.93}}, "largest_force_left_ev_angstrom": 0.06, "structure_from_learned_potential": {"lattice_angstrom": [[11.808, 0.0, 0.0], [0.0, 11.808, 0.0], [0.0, 0.0, 11.808]], "sites_fractional": [["Ge", 0.082, 0.6243, 0.4209], ["O", 0.8763, 0.9138, 0.0011], ["O", 0.5117, 0.4261, 0.9789], ["O", 0.4555, 0.2851, 0.7238], ["Ge", 0.6361, 0.3551, 0.0066], ["Ta", 0.5871, 0.4338, 0.2564], ["Ta", 0.3027, 0.9423, 0.8224], ["Ta", 0.3562, 0.6893, 0.3814], ["O", 0.661, 0.336, 0.1516], ["O", 0.5868, 0.011, 0.7742], ["O", 0.0788, 0.3989, 0.6591], ["Ta", 0.4623, 0.5811, 0.005], ["O", 0.8756, 0.4589, 0.5572], ["O", 0.9761, 0.7262, 0.1189], ["O", 0.2401, 0.223, 0.6196], ["Ta", 0.8384, 0.7722, 0.0645], ["Ta", 0.4817, 0.4688, 0.5293], ["O", 0.3241, 0.9791, 0.6624], ["Ge", 0.21, 0.2271, 0.2039], ["O", 0.7643, 0.6583, 0.5155], ["O", 0.7902, 0.552, 0.749], ["O", 0.9276, 0.387, 0.8271], ["O", 0.2307, 0.2761, 0.8477], ["O", 0.2905, 0.1549, 0.3047], ["O", 0.8991, 0.4024, 0.1547], ["Ge", 0.748, 0.5076, 0.4975], ["O", 0.3168, 0.5526, 0.3087], ["O", 0.8377, 0.2356, 0.9839], ["Ta", 0.3655, 0.6641, 0.733], ["Ge", 0.2931, 0.8888, 0.552], ["Ge", 0.8005, 0.0225, 0.4126], ["O", 0.3707, 0.7614, 0.5394], ["O", 0.6373, 0.4538, 0.579], ["O", 0.0174, 0.6165, 0.7451], ["Ge", 0.0392, 0.1466, 0.3608], ["Ge", 0.249, 0.0123, 0.3232], ["O", 0.0677, 0.3062, 0.9979], ["Ta", 0.551, 0.174, 0.7967], ["O", 0.8592, 0.8859, 0.4367], ["O", 0.545, 0.5556, 0.1669], ["Ta", 0.8577, 0.0744, 0.9707], ["O", 0.0131, 0.0936, 0.9833], ["O", 0.5926, 0.6206, 0.9066], ["O", 0.7569, 0.071, 0.5435], ["O", 0.7393, 0.0664, 0.085], ["O", 0.1748, 0.8348, 0.8056], ["Ta", 0.9265, 0.376, 0.9942], ["O", 0.7306, 0.8392, 0.1673], ["O", 0.5221, 0.3836, 0.4005], ["O", 0.8278, 0.0468, 0.8126], ["O", 0.3913, 0.106, 0.8141], ["O", 0.4096, 0.7815, 0.2697], ["Ta", 0.9389, 0.4858, 0.7067], ["O", 0.3542, 0.9315, 0.9776], ["O", 0.2208, 0.6481, 0.6719], ["Ta", 0.8516, 0.7832, 0.5579], ["Ge", 0.3271, 0.4531, 0.2008], ["O", 0.9768, 0.532, 0.0089], ["O", 0.8057, 0.6986, 0.9266], ["O", 0.2716, 0.9409, 0.1957], ["O", 0.7159, 0.4832, 0.3538], ["O", 0.0881, 0.256, 0.448], ["O", 0.1109, 0.0171, 0.3802], ["O", 0.6737, 0.1876, 0.7021], ["O", 0.7895, 0.6217, 0.1453], ["O", 0.8952, 0.1226, 0.3631], ["Ta", 0.0936, 0.7568, 0.6917], ["O", 0.1355, 0.4941, 0.4631], ["Ge", 0.7299, 0.5803, 0.8795], ["Ge", 0.6757, 0.9743, 0.1795], ["O", 0.4476, 0.7395, 0.0549], ["Ta", 0.4037, 0.8753, 0.1225], ["O", 0.9452, 0.8246, 0.6841], ["Ta", 0.7246, 0.0225, 0.6943], ["O", 0.3296, 0.4132, 0.5476], ["O", 0.2038, 0.372, 0.2149], ["O", 0.1952, 0.7162, 0.3904], ["Ta", 0.9305, 0.5622, 0.1632], ["O", 0.4815, 0.6004, 0.441], ["O", 0.7378, 0.8695, 0.6399], ["Ta", 0.1527, 0.1763, 0.9493], ["O", 0.1516, 0.8529, 0.5754], ["O", 0.4687, 0.5714, 0.6637], ["O", 0.4409, 0.362, 0.2086], ["O", 0.608, 0.2268, 0.9338], ["O", 0.0688, 0.1841, 0.2205], ["O", 0.4008, 0.8112, 0.7803], ["O", 0.9995, 0.6927, 0.527], ["Ge", 0.3182, 0.2227, 0.7414], ["O", 0.1848, 0.0522, 0.8512], ["O", 0.3253, 0.5298, 0.0769], ["Ta", 0.1724, 0.3579, 0.5422], ["O", 0.6861, 0.0178, 0.3206], ["O", 0.7492, 0.4455, 0.9573], ["O", 0.5291, 0.9661, 0.1503], ["O", 0.3632, 0.597, 0.875], ["O", 0.2514, 0.1701, 0.0717], ["O", 0.3339, 0.9524, 0.4256], ["O", 0.995, 0.5906, 0.308]]}, "structure_after_r2scan": {"lattice_angstrom": [[11.872, -0.237, -0.167], [-0.237, 11.803, -0.157], [-0.167, -0.157, 11.87]], "sites_fractional": [["Ge", 0.0798, 0.6205, 0.4271], ["O", 0.8815, 0.9115, 0.012], ["O", 0.5081, 0.4258, 0.9704], ["O", 0.4597, 0.2855, 0.7212], ["Ge", 0.6303, 0.359, 0.0039], ["Ta", 0.5808, 0.4381, 0.2507], ["Ta", 0.305, 0.9483, 0.8244], ["Ta", 0.3538, 0.6944, 0.3794], ["O", 0.6542, 0.3409, 0.1478], ["O", 0.5795, 0.014, 0.7559], ["O", 0.071, 0.3977, 0.658], ["Ta", 0.4621, 0.5826, 0.9964], ["O", 0.8671, 0.4541, 0.5571], ["O", 0.9774, 0.7261, 0.1315], ["O", 0.236, 0.2296, 0.6289], ["Ta", 0.8425, 0.769, 0.0706], ["Ta", 0.477, 0.4793, 0.5255], ["O", 0.3184, 0.9834, 0.6645], ["Ge", 0.2113, 0.2262, 0.2071], ["O", 0.7621, 0.6556, 0.5185], ["O", 0.7891, 0.5463, 0.7509], ["O", 0.9242, 0.3836, 0.8263], ["O", 0.2423, 0.28, 0.8567], ["O", 0.2907, 0.1559, 0.3082], ["O", 0.8989, 0.3985, 0.1504], ["Ge", 0.7433, 0.5052, 0.4974], ["O", 0.3166, 0.5595, 0.2963], ["O", 0.8419, 0.2292, 0.9817], ["Ta", 0.3666, 0.6751, 0.7244], ["Ge", 0.2868, 0.8901, 0.553], ["Ge", 0.8051, 0.0182, 0.4179], ["O", 0.3657, 0.766, 0.5442], ["O", 0.6298, 0.4569, 0.5763], ["O", 0.017, 0.6125, 0.748], ["Ge", 0.0427, 0.1405, 0.3578], ["Ge", 0.2495, 0.0108, 0.3215], ["O", 0.0705, 0.3078, 0.9941], ["Ta", 0.5547, 0.1774, 0.7895], ["O", 0.8648, 0.8857, 0.4439], ["O", 0.5445, 0.5581, 0.1635], ["Ta", 0.8605, 0.0688, 0.9754], ["O", 0.0161, 0.093, 0.9807], ["O", 0.5995, 0.6196, 0.9114], ["O", 0.7628, 0.0724, 0.5458], ["O", 0.746, 0.0626, 0.0913], ["O", 0.1779, 0.8354, 0.8055], ["Ta", 0.9299, 0.3722, 0.9916], ["O", 0.7306, 0.8334, 0.1656], ["O", 0.5082, 0.3984, 0.3928], ["O", 0.8207, 0.0373, 0.8195], ["O", 0.3937, 0.1106, 0.8171], ["O", 0.4077, 0.787, 0.2709], ["Ta", 0.9345, 0.4809, 0.7074], ["O", 0.3571, 0.9331, 0.9791], ["O", 0.218, 0.6478, 0.6696], ["Ta", 0.8516, 0.7831, 0.5622], ["Ge", 0.3257, 0.4557, 0.1905], ["O", 0.9799, 0.5309, 0.013], ["O", 0.8143, 0.695, 0.9297], ["O", 0.2749, 0.9413, 0.1942], ["O", 0.7122, 0.4824, 0.3532], ["O", 0.0938, 0.2514, 0.4482], ["O", 0.111, 0.0119, 0.372], ["O", 0.6837, 0.1905, 0.7071], ["O", 0.7904, 0.6153, 0.1422], ["O", 0.8992, 0.1169, 0.3642], ["Ta", 0.0929, 0.7527, 0.6922], ["O", 0.1335, 0.4924, 0.467], ["Ge", 0.733, 0.5759, 0.8812], ["Ge", 0.6813, 0.9689, 0.1813], ["O", 0.4461, 0.7388, 0.0551], ["Ta", 0.4043, 0.875, 0.1224], ["O", 0.9459, 0.8184, 0.6908], ["Ta", 0.7227, 0.0236, 0.6927], ["O", 0.3277, 0.4192, 0.5503], ["O", 0.2038, 0.3716, 0.2124], ["O", 0.1932, 0.712, 0.392], ["Ta", 0.9301, 0.5594, 0.1647], ["O", 0.4771, 0.6125, 0.4418], ["O", 0.7404, 0.8704, 0.6371], ["Ta", 0.1557, 0.1791, 0.9497], ["O", 0.1467, 0.85, 0.5767], ["O", 0.4715, 0.5873, 0.6591], ["O", 0.4348, 0.363, 0.1977], ["O", 0.608, 0.2267, 0.9318], ["O", 0.0695, 0.1809, 0.2204], ["O", 0.4031, 0.8217, 0.7807], ["O", 0.9983, 0.6871, 0.5312], ["Ge", 0.321, 0.2261, 0.7477], ["O", 0.1876, 0.0544, 0.8528], ["O", 0.3262, 0.5255, 0.0647], ["Ta", 0.1698, 0.3595, 0.5477], ["O", 0.69, 0.0078, 0.3245], ["O", 0.7488, 0.4419, 0.9552], ["O", 0.5345, 0.9635, 0.1518], ["O", 0.3696, 0.6033, 0.8643], ["O", 0.2509, 0.1711, 0.0751], ["O", 0.3283, 0.9523, 0.4283], ["O", 0.9906, 0.5837, 0.3136]]}, "run_times": ["r²SCAN and HSE06 on the channel's crystal in our DFT code (4 atoms): 11 s on 16 vCPUs (Intel Xeon).", "melt, quench and vibrations of the glass with PET-MAD, 6 runs (99 atoms): 1,919 to 2,270 s each on 4 vCPUs (AMD EPYC).", "r²SCAN relaxation of the glass in our DFT code, 6 runs (99 atoms): 188 to 647 s each on 16 vCPUs (AMD EPYC, Intel Xeon).", "levels of the glass in our DFT code, once with HSE06 and twice with dielectric-dependent PBE0, 6 runs (99 atoms): 262 to 554 s each on 16 vCPUs (AMD EPYC, Intel Xeon).", "melt and quench of the insulator on the channel with PET-MAD, 10 runs (286 atoms): 728 to 1,750 s each on 16 vCPUs (AMD EPYC, Intel Xeon).", "r²SCAN relaxation of the stack in our DFT code, 10 runs (376 atoms): 427 to 840 s each on 16 vCPUs (AMD EPYC, Intel Xeon)."]}